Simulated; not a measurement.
{"formula": "Mn6OF11", "space_group": "C2", "property": "phonon spectrum", "method": {"name": "harmonic phonons by finite displacements in r²SCAN+U", "program": "The DFT code for the forces and phonopy 4.13 for the dynamical matrices, with our own scripts for the force constants, their interpolation and the sums", "known_error": "In our tests of r²SCAN on magnetic insulators, mostly with a U, the highest optical frequency at Γ, without any longitudinal shift, was typically 1% from the measured one and at worst 35% (17 crystals), and the entropy, which lacks the spins' part, up to 22% too low (4). Those tests had phonopy's usual interpolation, and not this one, which hasn't been tested against measurement. It's least sure for the softest sound waves, which it can make too stiff or too soft, and so for the displacements, above all in layers, chains or molecules."}, "notes": ["The force constants are from frozen waves at 6 distinct wavevectors, on a superlattice that is at least 11 Å across.", "The sums over the modes are given whether or not the crystal survives to each temperature, and leave out anharmonicity, thermal expansion and the spins' part.", "The forces are those of its calculated ferrimagnetic order at 0 K.", "An instability between the calculated wavevectors could be missed, as could a weak one to a uniform strain.", "The Debye temperature is that of a Debye spectrum with the same mean frequency, and can lie far from the usual one, which rests on the sound waves.", "Wavevectors q are in the reciprocal axes of the conventional cell.", "The remaining notes are on the crystal's structure and ground state.", "In our tests on five chlorides and bromides, the gap in r²SCAN with a U was up to 1.5 eV too narrow. We have tested no fluoride, whose gap may be several eV too narrow.", "r²SCAN+U can choose the wrong magnetic order, or give one to a crystal that really has none."], "caution": "Some of these results are doubtful; see the notes after them.", "structure": {"cell": {"a": 9.533, "b": 6.738, "c": 7.644, "beta": 110.8}, "sites": [["Mn", "2a", 0, 0, 0], ["Mn", "2b", 0, 0.0251, 0.5], ["Mn", "4c", 0.1572, 0.536, 0.1573], ["Mn", "4c", 0.1682, 0.5298, 0.6674], ["O", "2a", 0, 0.7265, 0], ["F", "2a", 0, 0.3025, 0], ["F", "4c", 0.064, 0.5276, 0.3694], ["F", "4c", 0.0958, 0.0207, 0.2896], ["F", "4c", 0.1675, 0.2225, 0.6632], ["F", "4c", 0.1758, 0.8369, 0.6694], ["F", "4c", 0.226, 0.0179, 0.0326]], "relaxed_in": "r²SCAN+U (U = 1.7 eV on Mn)", "starting_structure": "a calculated one from the Alexandria database"}, "values": {"has_imaginary_modes": false, "highest_frequency_cm-1": 541, "optical_frequencies_at_gamma_cm-1": [54, 69, 79, 89, 99, 121, 121, 122, 134, 138, 141, 144, 158, 160, 167, 168, 182, 192, 205, 223, 224, 231, 235, 242, 246, 246, 259, 266, 271, 276, 288, 290, 296, 304, 305, 315, 320, 326, 339, 346, 351, 353, 366, 366, 384, 387, 409, 434, 467, 472, 515], "frequencies_at_zone_boundary_cm-1": {"q = (0, 0, 1/2)": [53, 54, 56, 57, 73, 75, 85, 89, 130, 131, 139, 141, 143, 151, 161, 165, 169, 176, 181, 185, 185, 198, 207, 211, 216, 224, 226, 249, 251, 261, 261, 264, 281, 288, 295, 300, 306, 311, 320, 326, 330, 332, 343, 348, 371, 375, 377, 388, 391, 402, 452, 461, 485, 516], "q = (1, 0, 0)": [57, 62, 72, 88, 91, 96, 98, 106, 119, 125, 134, 136, 140, 141, 148, 157, 162, 167, 171, 180, 188, 192, 199, 213, 223, 230, 238, 240, 253, 256, 268, 272, 275, 292, 296, 298, 310, 316, 316, 323, 326, 351, 352, 361, 370, 380, 383, 393, 401, 405, 426, 466, 468, 527], "q = (1, 0, 1/2)": [62, 68, 86, 98, 101, 106, 109, 114, 115, 134, 142, 144, 148, 151, 155, 157, 161, 165, 166, 167, 175, 178, 188, 203, 213, 217, 251, 257, 258, 267, 272, 276, 291, 295, 296, 300, 304, 320, 322, 326, 330, 331, 343, 349, 359, 369, 377, 383, 403, 411, 443, 460, 476, 528], "q = (1/2, 1/2, 0)": [68, 70, 86, 89, 96, 99, 104, 106, 131, 133, 134, 139, 144, 149, 150, 158, 160, 162, 172, 178, 183, 190, 199, 205, 218, 223, 242, 252, 256, 263, 267, 269, 274, 281, 293, 296, 304, 310, 313, 322, 324, 329, 332, 348, 366, 374, 393, 399, 411, 427, 454, 457, 480, 541], "q = (1/2, 1/2, 1/2)": [72, 84, 88, 93, 95, 100, 106, 116, 119, 128, 129, 137, 141, 152, 154, 157, 165, 173, 175, 186, 189, 193, 200, 217, 224, 230, 236, 243, 247, 255, 267, 276, 278, 286, 289, 296, 299, 304, 311, 312, 317, 328, 332, 352, 365, 369, 379, 396, 422, 426, 453, 467, 483, 541]}, "dispersion_cm-1": {"(ζ, 0, 0)": {"ζ = 0": [0, 0, 0, 54, 69, 79, 89, 99, 121, 121, 122, 134, 138, 141, 144, 158, 160, 167, 168, 182, 193, 205, 223, 224, 231, 235, 242, 246, 246, 259, 266, 271, 276, 288, 290, 296, 304, 305, 315, 320, 326, 339, 346, 351, 353, 366, 366, 384, 387, 409, 434, 467, 472, 515], "ζ = 1/2*": [53, 56, 68, 70, 82, 85, 100, 115, 120, 125, 137, 141, 142, 146, 147, 152, 152, 162, 165, 168, 185, 191, 198, 210, 226, 235, 238, 252, 259, 262, 267, 268, 278, 298, 300, 304, 307, 314, 320, 324, 335, 339, 349, 353, 362, 372, 378, 379, 391, 410, 429, 459, 477, 521], "ζ = 1": [57, 62, 72, 88, 91, 96, 98, 106, 119, 125, 134, 136, 140, 141, 148, 157, 162, 167, 171, 180, 188, 192, 199, 213, 223, 230, 238, 240, 253, 256, 268, 272, 275, 292, 296, 298, 310, 316, 316, 323, 326, 351, 352, 361, 370, 380, 383, 393, 401, 405, 426, 466, 468, 527]}, "(0, ζ, 0)": {"ζ = 0": [0, 0, 0, 54, 69, 79, 89, 99, 121, 121, 122, 134, 138, 141, 144, 158, 160, 167, 168, 182, 193, 205, 223, 224, 231, 235, 242, 246, 246, 259, 266, 271, 276, 288, 290, 296, 304, 305, 315, 320, 326, 339, 346, 351, 353, 366, 366, 384, 387, 409, 434, 467, 472, 515], "ζ = 1/2*": [42, 69, 89, 90, 97, 105, 108, 109, 123, 127, 128, 131, 134, 144, 148, 158, 165, 174, 181, 181, 185, 196, 202, 204, 224, 235, 242, 245, 253, 254, 260, 272, 279, 283, 289, 294, 308, 308, 312, 313, 323, 325, 332, 359, 366, 372, 385, 406, 413, 431, 447, 455, 475, 541], "ζ = 1": [57, 62, 72, 88, 91, 96, 98, 106, 119, 125, 134, 136, 140, 141, 148, 157, 162, 167, 171, 180, 188, 192, 199, 213, 223, 230, 238, 240, 253, 256, 268, 272, 275, 292, 296, 298, 310, 316, 316, 323, 326, 351, 352, 361, 370, 380, 383, 393, 401, 405, 426, 466, 468, 527]}, "(0, 0, ζ)": {"ζ = 0": [0, 0, 0, 54, 69, 79, 89, 99, 121, 121, 122, 134, 138, 141, 144, 158, 160, 167, 168, 182, 193, 205, 223, 224, 231, 235, 242, 246, 246, 259, 266, 271, 276, 288, 290, 296, 304, 305, 315, 320, 326, 339, 346, 351, 353, 366, 366, 384, 387, 409, 434, 467, 472, 515], "ζ = 1/4*": [29, 39, 58, 67, 70, 72, 73, 100, 106, 130, 137, 139, 144, 150, 151, 158, 164, 169, 180, 184, 186, 197, 209, 223, 227, 232, 240, 247, 248, 254, 265, 270, 278, 288, 294, 301, 306, 311, 314, 321, 327, 337, 343, 352, 359, 372, 374, 382, 388, 405, 442, 463, 481, 515], "ζ = 1/2": [53, 54, 56, 57, 73, 75, 85, 89, 130, 131, 139, 141, 143, 151, 161, 165, 169, 176, 181, 185, 185, 198, 207, 211, 216, 224, 226, 249, 251, 261, 261, 264, 281, 288, 295, 300, 306, 311, 320, 326, 330, 332, 343, 348, 371, 375, 377, 388, 391, 402, 452, 461, 485, 516]}}, "density_of_states": {"bin_width_cm-1": 40, "percent_of_modes": [0, 5, 11, 14, 11, 9, 11, 13, 8, 7, 4, 5, 1, 2]}, "mean_frequency_cm-1": 246, "mean_frequency_by_element_cm-1": {"Mn": 210, "O": 330, "F": 257}, "debye_temperature_of_the_mean_frequency_K": 471, "widest_gap_cm-1": 30, "branch_groups": [{"branches": 53, "range_cm-1": [0, 485], "kinetic_energy_percent": {"F": 62, "Mn": 34}}, {"branches": 1, "range_cm-1": [515, 541], "kinetic_energy_percent": {"O": 73, "Mn": 18}}], "zero_point_energy_meV_per_atom": 45.7, "vibrational_free_energy_meV_per_atom": {"50 K": 45, "100 K": 43, "200 K": 30, "298 K": 8, "600 K": -100, "1000 K": -302}, "vibrational_entropy_J_per_K_mol_atoms": {"50 K": 1.8, "100 K": 6.9, "200 K": 17.5, "298 K": 25.7, "600 K": 41.9, "1000 K": 54.4}, "isochoric_heat_capacity_J_per_K_mol_atoms": {"50 K": 4.2, "100 K": 11.2, "200 K": 19.0, "298 K": 21.8, "600 K": 24.1, "1000 K": 24.6}, "isochoric_specific_heat_at_298_K_J_per_g_K": 0.708, "mean_on_site_force_constant_N_per_m": {"Mn": 179, "O": 122, "F": 89}, "rms_displacement_along_one_axis_at_298_K_Å": {"Mn": 0.091, "O": 0.115, "F": 0.12}, "rms_displacement_along_one_axis_at_0_K_Å": {"Mn": 0.045, "O": 0.066, "F": 0.067}, "rms_displacement_by_axis_at_298_K_Å": {"Mn": {"a": 0.089, "b": 0.095, "c": 0.095}, "O": {"a": 0.126, "b": 0.085, "c": 0.125}, "F": {"a": 0.116, "b": 0.126, "c": 0.123}}}, "ground_state": {"method": "r²SCAN+U", "program": "dft", "energy_above_hull_meV_per_atom": 27, "magnetic_order": "ferrimagnetic"}, "notes_on_the_results": {"notes": ["For the interpolation, each force constant is shared among its pair's periodic images, with weights that fall as the seventh power of their distance, and the shares are then adjusted to meet Born and Huang's conditions of rotational invariance and zero stress. That leaves the modes at the superlattice's own wavevectors as they were calculated.", "With so small a gap the electrons are smeared by 0.15 eV, as a metal's are, which can put some of them across it.", "The band gap in r²SCAN+U is too small for Born charges, so the LO–TO splitting is left out near Γ, and the top of each band of modes may be too low. So may the highest frequency, and any gap between the bands may be too wide or not be real.", "The zone's boundary is listed only where a wave doubles the cell. The softest mode there has 59% of its kinetic energy on Mn and 35% on F.", "The dispersion's lines are in the reciprocal axes of the conventional cell, and run from Γ up to the wave that doubles the primitive cell. A point with * is interpolated, which is least sure for the lowest branches, and can make a real mode imaginary, or an imaginary one real. Without the LO–TO splitting, its longitudinal modes may be too low at ζ = 0, and any interpolated point is less sure.", "The remaining notes are on the crystal's structure and ground state.", "Another structure of this formula, one from the Materials Project in space group P-1, lies 16 meV per atom below the crystal."]}, "run_times": {"this_property": ["r²SCAN+U single point, 252 runs (spin-polarised): from 41 s (18 atoms, 240 k-points) to 5.8 min (36 atoms, 120 k-points) on 16 vCPUs, summing to 13 h.", "phonopy, phonon spectrum and thermal properties from given force constants (18 atoms): 4 s on 4 vCPUs (AMD EPYC).", "phonopy, phonon spectrum and thermal properties from given force constants (18 atoms): 3 s on 1 vCPU (Intel Xeon).", "phonopy, phonon density of states from given force constants (18 atoms): 1 s on 1 vCPU (Intel Xeon).", "phonopy, phonon dispersion from given force constants (18 atoms): 1 s on 1 vCPU (Intel Xeon).", "Together these used 206 vCPU-hours."]}}